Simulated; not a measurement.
{"formula": "CaAgF6", "space_group": "P-1", "property": "Bader charges", "method": {"name": "r²SCAN, with Bader's analysis of the density", "program": "our DFT code", "known_error": "In our tests on over 100 crystals, our DFT code's and VASP's mean charges of an element differed by 0.01 e in the median, and by about 0.3 e at most, in perchlorates, where our DFT code's match a calculation with all the electrons."}, "notes": ["Sites are numbered by element in the order of the structure's list, and are given only where an element's atoms differ by 0.05 e or more.", "A Bader charge is not an oxidation state: in a salt it's usually smaller, and in an alloy it also counts how the atoms share the space.", "Our own script averages the atoms' charges, and gives any maximum of the density on a bond between two like atoms of a non-metal or metalloid to those atoms.", "The remaining notes are on the crystal's structure and ground state.", "r²SCAN can choose the wrong magnetic order, or give one to a crystal that really has none."], "caution": "The crystal's structure or ground state is in some doubt; see the notes after the results.", "values": {"mean_charges_e": {"Ag": 1.8, "Ca": 1.73, "F": -0.59}, "charges_of_unlike_sites_e": {"F1": -0.63, "F2": -0.58, "F3": -0.55}, "mean_basin_volumes_Å3": {"Ag": 11.1, "Ca": 11.9, "F": 14.6}}, "structure": {"cell": {"a": 4.275, "b": 5.257, "c": 5.612, "alpha": 73.69, "beta": 66.84, "gamma": 78.31}, "sites": [["Ag", "1a", 0, 0, 0], ["Ca", "1h", 0.5, 0.5, 0.5], ["F", "2i", 0.0388, 0.7074, 0.3412], ["F", "2i", 0.3391, 0.8194, 0.7379], ["F", "2i", 0.3134, 0.2411, 0.9462]], "relaxed_in": "r²SCAN", "starting_structure": "a calculated one from the Alexandria database"}, "ground_state": {"method": "r²SCAN", "program": "our DFT code", "energy_above_hull_meV_per_atom": 37, "magnetic_order": "antiferromagnetic"}, "notes_on_the_results": {"notes": ["The remaining notes are on the crystal's structure and ground state.", "Without a U, the gap in r²SCAN of a compound with moments on an open d shell can be several times too narrow."]}, "run_times": {"this_property": ["Our DFT code, r²SCAN single point with Bader charges (16 atoms, 180 k-points, spin-polarised): 37 s on 16 vCPUs (AMD EPYC)."]}}